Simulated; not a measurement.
{"formula": "Sr4Ag3Ge", "space_group": "Pmm2", "property": "orbital make-up of the electronic states", "method": {"name": "r²SCAN, with Löwdin's projections of the states", "program": "our DFT code", "known_error": "In our tests on 61 crystals, our DFT code and VASP agreed within 0.05 eV on a centre and 1 point on a share nine times in ten, but another choice of orbitals often changes a share by 10 to 60% of itself, and typically moves a centre by 0.1 eV, or by 0.3 for an early metal's d and 0.7 for a metal's p."}, "notes": ["Our DFT code projects the states on free atoms' orbitals, made orthogonal by Löwdin's method, and our own script averages over energy, so counts and shares are approximate.", "A shell's centre is the mean energy of the middle 80% of its filled states, over all its element's atoms, and its marks are the means around their 10% and 90% points. Its count includes its share of the bonds, so a formally empty shell has one too.", "Energies are from the Fermi level, and states are counted down to −12 eV, or −17 for Ge 4s and Ge 4p. A shell may have gaps between its marks, so its centre is a mean and needn't be a level. Weight in a distant band can pull a mark far out, and the centre too.", "Densities of states are of both spins, and are converged to about 5%, except beside narrow peaks and in dips. Those at the Fermi level are averaged over about 0.1 eV, so beside a steep edge they take in its tail.", "The rest of the states lies in shells that aren't named, such as most elements' outer s, or in no orbital, as between the atoms. Most metals' empty p shells aren't projected on, so their neighbours' counts and shares take in part of that weight.", "The empty d shell of Sr is projected on for the shares, and not for the counts.", "The d shell of Sr is wide enough to take in part of the neighbours' states, so its weight at the Fermi level can be too high."], "caution": "The crystal's structure or ground state is in some doubt; see the notes after the results.", "values": {"filled_shells": {"Ag 4d": {"electrons_per_atom": 9.9, "centre_eV": -5.02, "lower_mark_eV": -5.6, "upper_mark_eV": -4.5}, "Ge 4s": {"electrons_per_atom": 1.8, "centre_eV": -7.86, "lower_mark_eV": -8.4, "upper_mark_eV": -3.9}, "Ge 4p": {"electrons_per_atom": 4.0, "centre_eV": -1.39, "lower_mark_eV": -3.7, "upper_mark_eV": -0.3}}, "states_at_the_fermi_level_per_eV_per_atom": 0.64, "mean_states_per_eV_per_atom_in_ranges_from_the_fermi_level": {"−1.5 to 0 eV": 0.51, "−0.3 to 0 eV": 0.61, "0 to 0.3 eV": 0.6, "0 to 1.5 eV": 0.74}, "shares_at_the_fermi_level_percent": {"Sr 4d": 48, "Ge 4p": 17, "Ag 4d": 2, "the rest": 32}, "states_at_the_fermi_level_per_eV_per_atom_of_its_element": {"Sr 4d": 0.62, "Ag 4d": 0.034, "Ge 4s": 0.023, "Ge 4p": 0.86}}, "structure": {"cell": {"a": 4.61, "b": 4.684, "c": 11.564}, "sites": [["Sr", "1a", 0, 0, 0], ["Sr", "1b", 0, 0.5, 0.2676], ["Sr", "1c", 0.5, 0, 0.4928], ["Sr", "1d", 0.5, 0.5, 0.7858], ["Ag", "1a", 0, 0, 0.7047], ["Ag", "1b", 0, 0.5, 0.569], ["Ag", "1c", 0.5, 0, 0.1939], ["Ge", "1d", 0.5, 0.5, 0.0705]], "relaxed_in": "r²SCAN", "starting_structure": "a calculated one from the Alexandria database"}, "ground_state": {"method": "r²SCAN", "program": "our DFT code", "energy_above_hull_meV_per_atom": 59, "magnetic_order": "ferromagnetic", "kind_of_order_is_decided_in_this_method": false}, "notes_on_the_results": {"notes": ["Within 1.5 eV of the Fermi level the density of states, per eV and atom and averaged over about 0.1 eV, is highest (0.95) at +1.45 eV. Within 1.5 eV of the Fermi level it is lowest (0.42) at −0.85 eV.", "The remaining notes are on the crystal's structure and ground state.", "The magnetic order is undecided, since no order with opposed spins was tried. DFT often gives a metal weak moments that the real one lacks, so this one's may not be real."]}, "run_times": {"this_property": ["Our DFT code, r²SCAN single point with density of states, 2 runs (8 atoms, 192 k-points, 1,176-point k-mesh for the density of states, spin-polarised): 1.9 to 2.1 min each on 16 vCPUs (AMD EPYC).", "Of these, the runs added for the analysis of the shells (methods run: r²SCAN) used 34 vCPU-minutes.", "Of these, the runs added for the analysis of the Fermi level (methods run: r²SCAN) used 30 vCPU-minutes.", "A calculation may also rest on runs that weren't added for it."]}}